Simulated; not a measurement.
{"formula": "P4S5", "space_group": "P2_1", "property": "band gap", "method": {"name": "HSE06, without phonons or spin–orbit coupling, but for the values that name the coupling", "program": "dft", "known_error": ""}, "notes": ["HSE06's band edges were sought on its k-mesh, at points where the ground state's bands lie at or near their edges, and where its own levels pointed to a narrower gap. So a place that symmetry doesn't fix is usually taken from those bands, and is only rough.", "Coordinates of k are in the reciprocal axes of the conventional cell."], "values": {"band_gap_eV": 3.18, "gap_type": "indirect", "valence_top_at": "near k = (0.5, 0, −0.17)", "conduction_bottom_at": "near k = (0.16, 0.01, −0.02)", "least_direct_gap_eV": 3.23, "least_direct_gap_at": "near k = (0.14, 0.05, 0.01)", "band_gap_with_spin_orbit_eV": 3.16}, "structure": {"cell": {"a": 6.353, "b": 10.89, "c": 6.65, "beta": 111.35}, "sites": [["P", "2a", 0.0244, 0, 0.4504], ["P", "2a", 0.0423, 0.8927, 0.0006], ["P", "2a", 0.1827, 0.262, 0.9022], ["P", "2a", 0.2563, 0.5184, 0.0784], ["S", "2a", 0.1304, 0.3246, 0.5843], ["S", "2a", 0.2221, 0.6074, 0.7878], ["S", "2a", 0.2561, 0.9684, 0.2877], ["S", "2a", 0.3522, 0.6398, 0.3081], ["S", "2a", 0.4659, 0.3639, 0.127]], "relaxed_in": "r²SCAN+rVV10", "starting_structure": "a calculated one from the Materials Project"}, "ground_state": {"method": "r²SCAN+rVV10", "program": "dft", "energy_above_hull_meV_per_atom": 8, "band_gap_eV": 2.5, "magnetic_order": "none"}, "notes_on_the_results": {"notes": ["The gap with spin–orbit coupling is HSE06's, less the 0.02 eV that the coupling takes from the gap in r²SCAN on this structure."]}, "run_times": {"this_property": ["HSE06 single point with band energies (18 atoms, 24 k-points, bands at 7 k-points): 50 s on 16 vCPUs (AMD EPYC).", "r²SCAN single point, 2 runs (18 atoms): 17 s (24 k-points) and 32 s (90 k-points) on 4 vCPUs (Intel Xeon).", "r²SCAN single point with band energies, 3 runs (18 atoms, 24 k-points): from 27 s (bands at 38 k-points) to 63 s (bands at 88 k-points) on 4 vCPUs (Intel Xeon), summing to 2.4 min.", "r²SCAN+SOC single point with band energies (18 atoms, 24 k-points, with a search for the band edges over many further k-points): 68 s on 16 vCPUs (AMD EPYC).", "Together these used 44 vCPU-minutes.", "Of these, the runs added for a study of the band edges with spin–orbit coupling (methods run: r²SCAN, r²SCAN+SOC) used 31 vCPU-minutes.", "A calculation may also rest on runs that weren't added for it."]}}